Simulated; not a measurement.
{"formula": "Cs2NaUCl6", "space_group": "Fm-3m", "property": "magnetic ordering temperature, exchange couplings and magnons", "method": {"name": "r²SCAN+U (U = 1 eV on uranium) fit to collinear orders' energies, with a classical Monte Carlo", "program": "The DFT code and UppASD 6.0.2", "known_error": "Our tests had too few crystals with such spins to give its error."}, "notes": ["These values belong to the calculated collinear order, which may well not be the real one, and another order would have others.", "The couplings are from the energies of collinear orders, with the relaxed crystal held. 8 runs were made, in cells of up to 40 atoms. The k-meshes have 9 to 27 points.", "The remaining notes are on the crystal's structure and ground state.", "The ground state's moments on uranium are the spins alone, without the orbital moments that spin–orbit coupling brings. The real moments on uranium, and their order, may be quite different, or they may vanish.", "In our tests on UO₂, CeO₂ and CeF₃, the gap in r²SCAN+U was about 1 to 3 eV too narrow (against the measured gaps in Chen and Kaltsoyannis, J. Phys. Chem. C 126, 11426, 2022; Lukens et al., Chemical Science, 2023; and Itoh et al., Journal of Luminescence, 2009).", "With spin–orbit coupling a gap in r²SCAN+U is usually too narrow, so it needn't be nearer the real one than the gap without.", "r²SCAN+U can choose the wrong magnetic order, or give one to a crystal that really has none."], "caution": "Some of these results are doubtful; see the notes after them.", "values": {"curie_temperature_K": null}, "structure": {"cell": {"a": 10.972}, "sites": [["Cs", "8c", 0.25, 0.25, 0.25], ["Na", "4a", 0, 0, 0], ["U", "4b", 0.5, 0.5, 0.5], ["Cl", "24e", 0.2495, 0, 0]], "relaxed_in": "r²SCAN+U (U = 1 eV on uranium)", "starting_structure": "a calculated one from the Materials Project"}, "ground_state": {"method": "r²SCAN+U", "program": "dft", "energy_above_hull_meV_per_atom": 0, "magnetic_order": "ferromagnetic", "kind_of_order_is_decided_in_this_method": false}, "notes_on_the_results": {"notes": ["Because of the f moments of U, none of the figures below is given as a value.", "They are fitted to E = −Σ J e·e over pairs of unit vectors, so a positive J favours parallel spins. There is 1 coupling, out to 7.8 Å, which takes in those of longer bonds. The fit misses the energies by 0.00 meV per spin, where those energies span 0.04 meV per spin. The spins are U 3.0 μB, by the orders' net moments. Spin–orbit coupling is left out, and the functional describes the f moments of U badly, so what follows may be far from the truth.", "No coupling reaches 0.01 meV, so its spins are as good as free, and there are no values.", "The remaining notes are on the crystal's structure and ground state.", "The magnetic order is undecided, since the lowest states are too close to rank with confidence. The spins lie 7.8 Å or more apart and hardly couple, so they would be paramagnetic at all but the lowest temperatures.", "The gap depends on the order: in r²SCAN+U and on the same k-points, another state, with opposed spins and no net moment, has a gap that is 0.11 eV wider."]}, "run_times": {"this_property": ["r²SCAN+U single point, 4 runs (20 atoms, spin-polarised): from 28 s (25 k-points) to 51 s (3×3×3 k-mesh) on 4 vCPUs (AMD EPYC), summing to 2.7 min.", "r²SCAN+U single point, 4 runs (40 atoms, spin-polarised): from 34 s (9 k-points) to 61 s (18 k-points) on 16 vCPUs (AMD EPYC), summing to 3.0 min.", "Together these used 60 vCPU-minutes."]}}